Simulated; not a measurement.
{"formula": "PrCuGe2", "space_group": "Cmcm", "property": "Seebeck coefficient against doping and temperature", "of": {"carriers": "electrons"}, "method": {"name": "Boltzmann equation at a constant relaxation time, on r²SCAN's bands with spin–orbit coupling", "program": "VASP 6.6.1 and BoltzTraP2 26.3.1", "known_error": "In our tests on six undoped semimetals at 300 K, it had the wrong sign in four, and missed the measured coefficients by 9 to 177 μV/K. In later tests with our DFT code on ScAs and WSi₂, whose bands overlap by over 1 eV, it had the right signs, and missed their small coefficients by up to 7 μV/K. Our only test on a doped crystal whose bands overlap by over 0.1 eV in r²SCAN was Cu₃SbSe₄, which is really a semiconductor, and there it missed measured coefficients by up to 340 μV/K."}, "notes": ["The bands are VASP's, with its own PAW files, since our DFT code can't give spin–orbit coupling with the PAW files that we made to hold 4f in the core. So their gap without the coupling can differ from the ground state's.", "Each mass is that of one parabolic band with as many electrons and the same conductivity or Seebeck coefficient. Those are of the electrons alone, and count the undoped crystal's own among them.", "The values without an axis are for grains of all orientations side by side.", "While one sign of carrier conducts, the coefficient depends on how the relaxation time changes with energy, and not on its length. The second set of values has scattering in proportion to the density of states, which in doped crystals missed measurements by more, nearly always falling short, and sometimes had the wrong sign. Among undoped semimetals it had the measured sign in CoSi, NbP, NbAs, TaAs and ScAs, but on r²SCAN's bands not in Fe₂VAl.", "Doping only moves the Fermi level in the static crystal's bands, which is crude at 10²¹ per cm³. Phonon drag and polarons are left out, and whether the crystal can be so doped or so heated isn't calculated.", "The remaining notes are on the crystal's structure and ground state.", "Pr is calculated as trivalent, with its 4f electrons held in the core, so their moment and levels are left out. Its PAW file is pslibrary's, regenerated with an added f projector that was set by agreement with VASP."], "caution": "Some of these results are doubtful; see the notes after them.", "values": {"seebeck_coefficient_microvolt_per_K": null}, "structure": {"cell": {"a": 4.304, "b": 17.265, "c": 4.211}, "sites": [["Pr", "4c", 0, 0.1046, 0.25], ["Cu", "4c", 0, 0.3233, 0.25], ["Ge", "4c", 0, 0.4608, 0.25], ["Ge", "4c", 0, 0.751, 0.25]], "relaxed_in": "r²SCAN", "starting_structure": "a calculated one from the Materials Project"}, "ground_state": {"method": "r²SCAN", "program": "our DFT code", "energy_above_hull_meV_per_atom": 0, "magnetic_order_without_4f_moments": "none"}, "notes_on_the_results": {"notes": ["The interpolation misses further points by about 21 meV, which is more than our check allows. So the figures are only a guide, and aren't counted as this crystal's values.", "The undoped crystal's own electrons and holes change the coefficient by 10 μV/K or more up to 10²¹ per cm³ at 300 K, up to 10²¹ at 600 K and up to 10²¹ at 900 K, and the second set's often at heavier doping and lower temperature too. Those values hang on the overlap, and on giving electrons and holes the same relaxation time. r²SCAN can close a real gap.", "The bands have an overlap of 0.69 eV, against an overlap of 0.88 eV without spin–orbit coupling. A narrow gap or an overlap can change much with the method, and these results with it. The 4f electrons of Pr are held in the core. That leaves out their moments, which would scatter the carriers, and their levels, which may lie in the gap and trap them.", "Within 0.3 eV of their bottom, the conduction bands have minima at a point near k = (0.35, 0.01, 0) (2 valleys), at a point near k = (0.15, 0.01, 0.18) (4 valleys), at a point near k = (0, 0.4, 0.32) (4 valleys), at a point near k = (0.48, 0, 0) (2 valleys, 0.08 eV higher) and further off at other points. Here k is in the reciprocal axes of the conventional cell. Valleys with a barrier of under 15 meV between them count as one.", "BoltzTraP2 interpolated the bands from 796 k-points that symmetry leaves distinct, and misses further points in and around the overlap by about 21 meV.", "If the real crystal has a gap, even HSE06 may leave it too narrow or closed, since the structure was relaxed without one, which can move the bonds that set it.", "The undoped values hang on the overlap, and the coefficient above all on the assumption that electrons and holes have the same relaxation time.", "The highest power factor is sought among the dopings of 10¹⁷ to 10²¹ per cm³ that give the coefficient the carriers' own sign, and leave the Fermi level within 0.5 eV of the overlap. At 300, 600 and 900 K it is still rising at one of those limits. At 300, 600 and 900 K its coefficient is under 100 μV/K in size, so the carriers' own conduction of heat would leave a poor thermoelectric."]}, "run_times": {"this_property": ["VASP, r²SCAN single point, 2 runs (8 atoms): 41 s (36 k-points, light settings) and 3.8 min (270 k-points) on 4 vCPUs (Intel Xeon).", "VASP, r²SCAN single point with band energies (8 atoms, 270 k-points, bands at 609 k-points): 13 min on 16 vCPUs (AMD EPYC).", "VASP, r²SCAN+SOC single point with band energies, 4 runs (8 atoms, 320 k-points): from 22 min (bands at 56 k-points) to 71 min (bands at 266 k-points) on 16 vCPUs, summing to 3.1 h.", "BoltzTraP2, band interpolation and Boltzmann transport (8 atoms, 10 bands, 796 irreducible k-points): 40 s on 4 vCPUs (Intel Xeon).", "BoltzTraP2, band interpolation and search for valleys (8 atoms, 10 bands, 796 irreducible k-points): 31 s on 4 vCPUs (Intel Xeon).", "Together these used 54 vCPU-hours."]}}